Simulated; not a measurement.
{"formula": "SrYOsO6", "space_group": "P-31c", "property": "a calculation that gave no result", "of": {"calculation": "magnetocrystalline anisotropy", "settings": {"functional": "r2SCAN", "self-consistent": false}}, "method": {"name": "magnetocrystalline anisotropy, for the crystal as relaxed in r²SCAN", "program": "dft"}, "notes": ["The remaining notes are on the crystal's structure and ground state.", "Without a U, r²SCAN can turn an insulating oxide or halide with moments into a metal.", "The magnetic orders were compared without spin–orbit coupling, which is strong on Os, and can change which is lowest.", "r²SCAN can give a metal moments that are too large, or that the real one lacks, and can choose the wrong order."], "caution": "The crystal's structure or ground state is in some doubt; see the notes after the results.", "structure": {"cell": {"a": 5.54, "c": 10.205}, "sites": [["Sr", "2b", 0, 0, 0], ["Y", "2c", "1/3", "2/3", 0.25], ["Os", "2d", "2/3", "1/3", 0.25], ["O", "12i", 0.0479, 0.3924, 0.6452]], "relaxed_in": "r²SCAN", "starting_structure": "a calculated one from the Alexandria database"}, "ground_state": {"method": "r²SCAN", "program": "dft", "energy_above_hull_meV_per_atom": 68, "magnetic_order": "ferromagnetic"}, "notes_on_the_results": {"notes": ["The anisotropy is not settled, since the spins' response to spin–orbit coupling could not be solved.", "The remaining notes are on the crystal's structure and ground state.", "A distortion to a lower symmetry strains the crystal by up to 0.2% and shifts atoms by up to 0.01 Å, which is averaged out in the structure that is given."]}, "run_times": {"this_calculation": ["r²SCAN single point with force-theorem magnetic anisotropy, stopped by an error (18 atoms, 144 k-points, spin-polarised): 77 s on 16 vCPUs (Intel Xeon)."]}}